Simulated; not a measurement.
{"formula": "ZrNiSn", "space_group": "F-43m", "property": "relaxed structure and ground state", "method": {"name": "rev-vdW-DF2", "program": "VASP 6.6.1", "in_general": "The crystal is relaxed with density functional theory in VASP, a plane-wave PAW code, using rev-vdW-DF2, a nonlocal van der Waals functional, with spin. DFT starts from a learned potential's guess (PET-MAD or PET-OMat) where that lies near the starting structure, and from the starting structure too where the guess goes far. A few collinear magnetic orders are tried wherever a moment survives, and the relaxation keeps the starting symmetry unless such an order lowers it. All this is at 0 K, for perfectly ordered crystals, without zero-point energy, spin–orbit coupling or a Hubbard U. VASP gives the energies, forces and stresses, and our own optimiser moves the atoms and the cell, with the stress corrected for the finite cutoff."}, "values": {"volume_Å3_per_atom": 19.02, "density_g_per_cm3": 7.82, "formation_energy_eV_per_atom": -0.724, "band_gap_eV": 0.49, "least_direct_gap_eV": 0.88, "magnetic_order": "none"}, "structure": {"cell": {"a": 6.112}, "sites": [["Zr", "4a", 0, 0, 0], ["Ni", "4c", 0.25, 0.25, 0.25], ["Sn", "4b", 0.5, 0.5, 0.5]], "relaxed_in": "rev-vdW-DF2", "starting_structure": "a calculated one from the Materials Project", "before_relaxation": {"space_group": "F-43m", "cell": {"a": 6.115}, "sites": [["Zr", "4a", 0, 0, 0], ["Ni", "4c", 0.25, 0.25, 0.25], ["Sn", "4b", 0.5, 0.5, 0.5]]}}, "notes_on_the_results": {"notes": ["Relaxed ZrNiSn: space group F-43m, 3 atoms in the primitive cell, 19.02 Å³ per atom, 7.82 g/cm³", "Neighbours: Zr has 4 Ni at 2.65 Å and 6 Sn at 3.06 Å. Ni has 4 Zr at 2.65 Å and 4 Sn at 2.65 Å. Sn has 4 Ni at 2.65 Å and 6 Zr at 3.06 Å.", "Formation energy: −0.724 eV per atom, from hcp Zr (space group P6_3/mmc), ferromagnetic fcc Ni (space group Fm-3m) and grey Sn (space group Fd-3m).", "Magnetism: no moments survive from a start with parallel spins.", "Band gap (rev-vdW-DF2): 0.49 eV, indirect, from Γ to X. The least direct gap is 0.88 eV, at X."]}, "run_times": {"this_calculation": ["VASP, rev-vdW-DF2 single point, 3 runs (3 atoms): from 21 s (7×7×7 k-mesh) to 35 s (8×8×8 k-mesh) on 16 vCPUs, summing to 79 s.", "The learned potential PET-OMat, finite-difference Hessian to precondition DFT's relaxation (3 atoms): 8 s on 4 vCPUs (Intel Xeon).", "VASP, rev-vdW-DF2 relaxation (3 atoms, 6×6×6 k-mesh, 3 steps): 66 s on 16 vCPUs (Intel Xeon).", "VASP, rev-vdW-DF2 single point with band energies (3 atoms, 7×7×7 k-mesh, bands at 90 k-points): 37 s on 16 vCPUs (AMD EPYC).", "Together these used 49 vCPU-minutes."]}}